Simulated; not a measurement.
{"series": "H, at the dangling bond that H133 leaves in a stack of nitrided SiO₂ on Si(110), and in stacks of the same bonding, by the channel's share of Ge", "what_changes": "the channel's share of Ge", "about": "These values are gathered from the members' own records, and the series may have further members that aren't given here. A pair of members is compared in the methods that have both. The methods disagree on it if two put it in opposite orders, each by more than any stated margin, and it's otherwise too close to tell if one is within that margin. Signs are counted likewise. A percentage is null where the mean size is within the margin. Agreement between methods doesn't show that they're right.", "quantities": [{"quantity": "the binding energy against the free atoms or radicals, in eV, with the Fermi level at mid-gap in the material that each member names", "methods_and_checks": ["Plane-wave PAW DFT, with waves that fade out about a cutoff of 510 eV and end at 561, the one k-point (¼, ¼, ¼) and 0.01 eV of Gaussian smearing. The meta-GGA r²SCAN and the screened hybrid HSE06 each relaxed all the atoms, at a fixed lattice. The learned potential PET-MAD proposed the forms. Each defect is in its lowest held charge, and a group such as OH is whole unless a note says otherwise. A layer's band edges are calculated apart, in the same functional on a k-mesh, and lined up by the potential at its inner atoms. They are the bulk material's, and lack a thin layer's confinement, though a monolayer's are those of the lone sheet. A crystal's have r²SCAN's shift from spin–orbit coupling, which nothing else has, and a glass's lie in the tails of its bands. Against 10 measured activation energies of H₂'s reaction with dangling bonds and of the H's loss, with zero-point terms, HSE06 was 0.35 eV off on average (16% of their size). That missed our marks, but beat predicting no change between like cases. The others' mean misses were: HISS 0.36 eV (17%), r²SCAN 0.39 eV (18%). At the Si and Ge of a channel, its barriers counted from H₂ in the gas were on average 0.33 eV too low (21%), and its energies to free an H atom 0.48 eV too high (18%). Some of the measured barriers count from H₂ dissolved in the oxide, which could move that first error by 0.1 eV (6%) either way. Those are all in Si, SiGe, SiC or SiO₂, and no other material's, passivant's or step's energy was checked. r²SCAN's anharmonic X–H stretches were on average 2.6% from 12 measured ones, some of them on free surfaces. That failed our check, as it did no better between like cases than predicting no change. Against 10 measured levels of dangling bonds at Si and SiC under SiO₂, HSE06 was 0.58 eV off on average (28% of the gap). That failed our check, as it did no better between like cases than predicting no change. On Si its +1/0 levels were on average 0.31 eV too low (28%), and its 0/−1 levels 0.13 eV too high (12%). On SiC those of a C adatom over a second-layer C, which may not be the measured centre, were 2.01 eV too high (62%). Against 46 measured levels of main-group defects in bulk crystals, placed in the middle of such stacks' channels, HSE06 gave a value for 43, and was 0.13 eV off on average (7% of the gap). That missed our marks, but beat predicting no change between like cases. Against 24 measured levels of transition metals placed likewise, HSE06 was 0.18 eV off on average (13% of the gap). That passed our check. Against 9 measured levels in insulators, which are less surely assigned, HSE06 gave a value for 7, and was 0.54 eV off on average (8% of the insulator's calculated gap), mostly too low. That missed our marks, but beat predicting no change between like cases. Against 36 measured valence offsets at insulators, HSE06 was 0.73 eV off on average (36% of their size), mostly too low. That missed our marks, but beat predicting no change between like cases. HSE06's isotropic hyperfine couplings were a median of 22% from 9 measured ones. That missed our marks, but beat predicting no change between like cases."], "members": [{"member": "0%: a dangling bond on Si, backed by three O, with Si", "note": "Bare: In HSE06 the search found a lower electronic state for charge −1, whose energy is given without a relaxation of its own. Bare: In charge +1 the atoms ended in different forms in HSE06 and r²SCAN, so part of their difference is one of structure. Bare: In HSE06 a small part of charge −1 lies in the stack's own bands. Bare: In HSE06 charge −1 has a partly filled orbital.", "HSE06": 4.21, "HISS": 4.29, "r²SCAN": 4.22}, {"member": "25%: a dangling bond on Si, backed by three O, with Si₀.₇₅Ge₀.₂₅", "note": "Bare: In r²SCAN the search found a lower electronic state for charge −1, whose energy is given without a relaxation of its own. Bare: In charge +1 the atoms ended in different forms in HSE06 and r²SCAN, so part of their difference is one of structure.", "HSE06": 4.21, "HISS": 4.29, "r²SCAN": 4.22}], "agreement": {"margin": 0.05, "all methods": {"on_each_member's_sign": {"agree": 2, "disagree": 0}, "on_each_pair's_order": {"agree": 0, "disagree": 0, "too_close_to_tell": 1}}, "HISS against HSE06": {"on_each_member's_sign": {"agree": 2, "disagree": 0}, "on_each_pair's_order": {"agree": 0, "disagree": 0, "too_close_to_tell": 1}, "mean_difference": 0.08, "mean_absolute_difference_as_percent_of_the_mean_size": 1.9, "mean_absolute_difference_in_changes_between_members_as_percent_of_their_mean_size": null}, "r²SCAN against HSE06": {"on_each_member's_sign": {"agree": 2, "disagree": 0}, "on_each_pair's_order": {"agree": 0, "disagree": 0, "too_close_to_tell": 1}, "mean_difference": 0.01, "mean_absolute_difference_as_percent_of_the_mean_size": 0.2, "mean_absolute_difference_in_changes_between_members_as_percent_of_their_mean_size": null}}}, {"quantity": "the energy that passivation takes up, in eV, with atoms exchanged with their elements and the Fermi level at mid-gap in the material that each member names", "methods_and_checks": ["Plane-wave PAW DFT, with waves that fade out about a cutoff of 510 eV and end at 561, the one k-point (¼, ¼, ¼) and 0.01 eV of Gaussian smearing. The meta-GGA r²SCAN and the screened hybrid HSE06 each relaxed all the atoms, at a fixed lattice. The learned potential PET-MAD proposed the forms. Each defect is in its lowest held charge, and a group such as OH is whole unless a note says otherwise. A layer's band edges are calculated apart, in the same functional on a k-mesh, and lined up by the potential at its inner atoms. They are the bulk material's, and lack a thin layer's confinement, though a monolayer's are those of the lone sheet. A crystal's have r²SCAN's shift from spin–orbit coupling, which nothing else has, and a glass's lie in the tails of its bands. Against 10 measured activation energies of H₂'s reaction with dangling bonds and of the H's loss, with zero-point terms, HSE06 was 0.35 eV off on average (16% of their size). That missed our marks, but beat predicting no change between like cases. The others' mean misses were: HISS 0.36 eV (17%), r²SCAN 0.39 eV (18%). At the Si and Ge of a channel, its barriers counted from H₂ in the gas were on average 0.33 eV too low (21%), and its energies to free an H atom 0.48 eV too high (18%). Some of the measured barriers count from H₂ dissolved in the oxide, which could move that first error by 0.1 eV (6%) either way. Those are all in Si, SiGe, SiC or SiO₂, and no other material's, passivant's or step's energy was checked. r²SCAN's anharmonic X–H stretches were on average 2.6% from 12 measured ones, some of them on free surfaces. That failed our check, as it did no better between like cases than predicting no change. Against 10 measured levels of dangling bonds at Si and SiC under SiO₂, HSE06 was 0.58 eV off on average (28% of the gap). That failed our check, as it did no better between like cases than predicting no change. On Si its +1/0 levels were on average 0.31 eV too low (28%), and its 0/−1 levels 0.13 eV too high (12%). On SiC those of a C adatom over a second-layer C, which may not be the measured centre, were 2.01 eV too high (62%). Against 46 measured levels of main-group defects in bulk crystals, placed in the middle of such stacks' channels, HSE06 gave a value for 43, and was 0.13 eV off on average (7% of the gap). That missed our marks, but beat predicting no change between like cases. Against 24 measured levels of transition metals placed likewise, HSE06 was 0.18 eV off on average (13% of the gap). That passed our check. Against 9 measured levels in insulators, which are less surely assigned, HSE06 gave a value for 7, and was 0.54 eV off on average (8% of the insulator's calculated gap), mostly too low. That missed our marks, but beat predicting no change between like cases. Against 36 measured valence offsets at insulators, HSE06 was 0.73 eV off on average (36% of their size), mostly too low. That missed our marks, but beat predicting no change between like cases. HSE06's isotropic hyperfine couplings were a median of 22% from 9 measured ones. That missed our marks, but beat predicting no change between like cases."], "members": [{"member": "0%: a dangling bond on Si, backed by three O, with Si", "note": "Bare: In HSE06 the search found a lower electronic state for charge −1, whose energy is given without a relaxation of its own. Bare: In charge +1 the atoms ended in different forms in HSE06 and r²SCAN, so part of their difference is one of structure. Bare: In HSE06 a small part of charge −1 lies in the stack's own bands. Bare: In HSE06 charge −1 has a partly filled orbital.", "HSE06": -1.94, "HISS": -2.02, "r²SCAN": -1.88}, {"member": "25%: a dangling bond on Si, backed by three O, with Si₀.₇₅Ge₀.₂₅", "note": "Bare: In r²SCAN the search found a lower electronic state for charge −1, whose energy is given without a relaxation of its own. Bare: In charge +1 the atoms ended in different forms in HSE06 and r²SCAN, so part of their difference is one of structure.", "HSE06": -1.94, "HISS": -2.02, "r²SCAN": -1.88}], "agreement": {"margin": 0.05, "all methods": {"on_each_member's_sign": {"agree": 2, "disagree": 0}, "on_each_pair's_order": {"agree": 0, "disagree": 0, "too_close_to_tell": 1}}, "HISS against HSE06": {"on_each_member's_sign": {"agree": 2, "disagree": 0}, "on_each_pair's_order": {"agree": 0, "disagree": 0, "too_close_to_tell": 1}, "mean_difference": -0.08, "mean_absolute_difference_as_percent_of_the_mean_size": 4.1, "mean_absolute_difference_in_changes_between_members_as_percent_of_their_mean_size": null}, "r²SCAN against HSE06": {"on_each_member's_sign": {"agree": 2, "disagree": 0}, "on_each_pair's_order": {"agree": 0, "disagree": 0, "too_close_to_tell": 1}, "mean_difference": 0.06, "mean_absolute_difference_as_percent_of_the_mean_size": 3.1, "mean_absolute_difference_in_changes_between_members_as_percent_of_their_mean_size": null}}}]}